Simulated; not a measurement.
{"formula": "Zr3TaTe8", "space_group": "R-3m", "property": "Bader charges", "method": {"name": "r²SCAN+rVV10, with Bader's analysis of the density", "program": "our DFT code", "known_error": "In our tests on over 100 crystals, our DFT code's and VASP's mean charges of an element differed by 0.01 e in the median, and by about 0.3 e at most, in perchlorates, where our DFT code's match a calculation with all the electrons."}, "notes": ["Sites are numbered by element in the order of the structure's list, and are given only where an element's atoms differ by 0.05 e or more.", "A Bader charge is not an oxidation state: in a salt it's usually smaller, and in an alloy it also counts how the atoms share the space.", "Our own script averages the atoms' charges, and gives any maximum of the density on a bond between two like atoms of a non-metal or metalloid to those atoms.", "Electrons between the atoms, as in an electride, count as an atom's unless the density has a maximum there.", "The values leave out spin–orbit coupling."], "structure": {"cell": {"a": 7.801, "c": 20.985}, "sites": [["Zr", "9d", 0.5, 0, 0.5], ["Ta", "3b", 0, 0, 0.5], ["Te", "6c", 0, 0, 0.2532], ["Te", "18h", 0.1621, 0.8379, 0.5848]], "relaxed_in": "r²SCAN+rVV10", "starting_structure": "a calculated one from the Alexandria database"}, "values": {"mean_charges_e": {"Zr": 1.72, "Ta": 1.42, "Te": -0.82}, "charges_of_unlike_sites_e": {"Te1": -0.88, "Te2": -0.8}, "mean_basin_volumes_Å3": {"Zr": 14.9, "Ta": 16.2, "Te": 38.5}}, "ground_state": {"method": "r²SCAN+rVV10", "program": "our DFT code", "energy_above_hull_meV_per_atom": 38, "magnetic_order": "none"}, "notes_on_the_results": {"notes": ["The remaining notes are on the crystal's structure and ground state.", "The crystal's relaxation began in space group C2/m with 12 atoms in the primitive cell, and ended within 0.03 Å of the higher symmetry of space group R-3m."]}, "run_times": {"this_property": ["Our DFT code, r²SCAN+rVV10 single point with Bader charges (12 atoms, 280 k-points): 30 s on 16 vCPUs (AMD EPYC)."]}}